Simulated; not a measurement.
{"formula": "CsCu4Cl7", "space_group": "Pmn2_1", "property": "relaxed structure and formation energy", "method": {"name": "r²SCAN+U+rVV10 (U = 3 eV on Cu)", "program": "dft", "known_error": "On oxides, oxysalts and halides of mono- and divalent Cu in our tests, each left out of the fit of its elements' energies, it missed measured formation enthalpies by 0.02 eV per atom on average. Its competing phases and elements may have used any of our builds. Put on one zero, their energies agreed within 0.13 meV per atom in nine of ten, but about one magnetic run in fifty ended in another state."}, "notes": ["The hull is built from a list of measured and predicted phases of these elements, in the same method. Most of those were relaxed by a learned potential and then loosely by DFT, which in a few left the potential's cell as it was.", "The energies of the metals with a U, and of O₂, F₂ and Cl₂, each have a shift that is fitted to measured formation enthalpies.", "A label such as Cu1 counts that element's sites, in the structure's order.", "The formation energy is relative to bcc Cs, Cu's fitted energy and Cl₂'s fitted energy.", "Our list of phases has no other structure of this formula, so none was compared.", "r²SCAN+U+rVV10 can choose the wrong magnetic order, or give one to a crystal that really has none."], "caution": "Some of these results are doubtful; see the notes after them.", "values": {"formation_energy_eV_per_atom": -1.007, "energy_above_hull_meV_per_atom": 15, "band_gap_eV": 0.0, "states_at_fermi_level_per_eV_per_atom": 0.14, "unenhanced_sommerfeld_coefficient_mJ_per_K2_per_mol_of_atoms": 0.33, "density_g_per_cm3": 3.71, "volume_Å3_per_atom": 23.69, "magnetic_order": "ferromagnetic", "kind_of_order_is_decided_in_this_method": false, "net_moment_μB_per_formula_unit": 2.0, "dimensions_of_bonding": 3, "is_polar": true, "nearest_neighbours_Å": {"Cu–Cl": 2.21, "Cs–Cl": 3.5}, "neighbours": {"Cs": "12 Cl at 3.50 to 3.95 Å [CsCl₁₂ anticuboctahedron; 2 more Cl at 4.65 to 4.74 Å]", "Cu1 and Cu2": "4 Cl at 2.21 to 2.40 Å [CuCl₄ tetrahedron, angles 102 to 134°]", "Cl1, Cl2 and Cl3": "2 Cu at 2.21 to 2.29 Å (103 to 118° apart) and 2 Cs at 3.50 to 3.90 Å", "Cl4": "3 Cu (1 at 2.31, 1 at 2.35 and 1 at 2.40 Å) and 1 Cs at 3.95 Å"}, "shortest_distances_of_other_pairs_Å": {"Cu–Cu": 3.49}, "lowest_mixture_of_other_formulas": [{"formula": "CsCuCl3", "space_group": "P6_122", "share_of_atoms": 0.417, "formation_energy_eV_per_atom": -1.427, "structure_is_from": "the Materials Project"}, {"formula": "CuCl", "space_group": "P6_3mc", "share_of_atoms": 0.333, "formation_energy_eV_per_atom": -0.717, "structure_is_from": "the Materials Project"}, {"formula": "CuCl2", "space_group": "C2/m", "share_of_atoms": 0.25, "formation_energy_eV_per_atom": -0.754, "structure_is_from": "the Materials Project"}], "energy_above_that_mixture_meV_per_atom": 15}, "structure": {"cell": {"a": 15.736, "b": 6.02, "c": 6.002}, "sites": [["Cs", "2a", 0, 0.204, 0], ["Cu", "4b", 0.1223, 0.6523, 0.3924], ["Cu", "4b", 0.2517, 0.8234, 0.9261], ["Cl", "2a", 0, 0.804, 0.5122], ["Cl", "4b", 0.1193, 0.2985, 0.5078], ["Cl", "4b", 0.1204, 0.7159, 0.0156], ["Cl", "4b", 0.2495, 0.8058, 0.526]], "relaxed_in": "r²SCAN+U+rVV10 (U = 3 eV on Cu)", "before_relaxation": {"source": "a calculated one from the Alexandria database", "space_group": "Pmn2_1", "cell": {"a": 15.739, "b": 6.385, "c": 6.297}, "sites": [["Cs", "2a", 0, 0.2073, 0], ["Cu", "4b", 0.1207, 0.6688, 0.4265], ["Cu", "4b", 0.2499, 0.8204, 0.9494], ["Cl", "2a", 0, 0.8166, 0.5544], ["Cl", "4b", 0.1215, 0.3218, 0.5076], ["Cl", "4b", 0.122, 0.7173, 0.0666], ["Cl", "4b", 0.2379, 0.8342, 0.5782]]}}, "notes_on_the_results": {"notes": ["DFT reaches this structure both by itself and after a learned potential has taken the relaxation's first steps. No distortion of lower symmetry was looked for, except any that an order of spins or orbitals brings, so the crystal may be unstable against one.", "The states at the Fermi level are averaged over about 0.1 eV. Its bands overlap so little that this average may be what gives it most of them, so they and the Sommerfeld coefficient are only rough.", "The crystal's relaxation moved far from the starting structure.", "Through its 4 Cl, Cu1 shares corners with 5 Cu (Cu–Cl–Cu 103 to 118°). Through its 4 Cl, Cu2 shares corners with 6 Cu (Cu–Cl–Cu 103 to 112°). That count leaves out Cs.", "The magnetic order is undecided, since the lowest states are too close to rank with confidence.", "Occupations of the d shells' natural orbitals, out of 1 for each spin, with U = 3 eV on Cu: Cu1, majority 1.00 × 2, 0.99 × 3 and minority 1.00, 0.99 × 2, 0.98, 0.72; Cu2, majority 1.00 × 4, 0.99 and minority 1.00 × 2, 0.99 × 2, 0.69.", "The electrons with a U may settle in several states, and this is the lowest that a search found in this cell.", "Any gap is under 0.05 eV, as the valence and conduction bands touch or nearly do.", "The crystal comes out as a metal with its U, which suits insulators: a U favours moments, and an order of charges or orbitals that would open a gap can be missed."]}, "run_times": {"relaxation_and_ground_state": ["The learned potential PET-MAD, first guess at the structure, which DFT may not use (24 atoms): 15 s on 4 vCPUs (AMD EPYC).", "r²SCAN+U+rVV10 single point, 33 runs (spin-polarised): from 18 s (24 atoms, 18 k-points) to 4.7 min (24 atoms, 168 k-points) on 16 vCPUs (Intel Xeon), summing to 40 min.", "r²SCAN+U+rVV10 single point, 3 runs (24 atoms, light settings): from 41 s to 47 s (both of those: 12 k-points, spin-polarised) on 4 vCPUs (Intel Xeon), summing to 2.2 min.", "r²SCAN+U+rVV10 search for the lowest filling of the orbitals, 3 runs (24 atoms, 9 k-points, spin-polarised, light settings): 80 s to 26 min each on 4 vCPUs (Intel Xeon), summing to 50 min.", "r²SCAN+U+rVV10 relaxation, 3 runs (24 atoms, spin-polarised): from 37 s (32 k-points, 2 steps) to 2.4 min (72 k-points, 8 steps) on 16 vCPUs (Intel Xeon), summing to 3.9 min.", "r²SCAN+U+rVV10 single point, 26 runs (24 atoms, 32 k-points, spin-polarised, light settings): 73 s to 10 min each on 16 vCPUs, summing to 85 min.", "r²SCAN+U+rVV10 single point with band energies, 3 runs (24 atoms, 168 k-points, spin-polarised): from 1.7 min (bands at 4 k-points) to 3.7 min (bands at 102 k-points) on 16 vCPUs (Intel Xeon), summing to 8.1 min.", "Together these used 40 vCPU-hours."]}}